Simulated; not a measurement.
{"formula": "Na2SiO2(OH)2·5H2O", "space_group": "P2_1", "property": "band gap", "method": {"name": "HSE06, without phonons or spin–orbit coupling, but for the values that name the coupling", "program": "dft"}, "notes": ["Coordinates of k are in the reciprocal axes of the conventional cell."], "structure": {"cell": {"a": 6.234, "b": 5.846, "c": 11.189, "beta": 101.89}, "sites": [["Na", "2a", 0.0754, 0, 0.1348], ["Na", "2a", 0.431, 0.0289, 0.3842], ["H", "2a", 0.0272, 0.2352, 0.6867], ["H", "2a", 0.0311, 0.4798, 0.6267], ["H", "2a", 0.0962, 0.4131, 0.2721], ["H", "2a", 0.1563, 0.7348, 0.498], ["H", "2a", 0.1876, 0.7992, 0.6366], ["H", "2a", 0.2912, 0.2797, 0.0075], ["H", "2a", 0.3038, 0.414, 0.2076], ["H", "2a", 0.3168, 0.6562, 0.9935], ["H", "2a", 0.3381, 0.1132, 0.6334], ["H", "2a", 0.4297, 0.5452, 0.3758], ["H", "2a", 0.4292, 0.5284, 0.8456], ["H", "2a", 0.462, 0.7873, 0.1605], ["Si", "2a", 0.2913, 0.9841, 0.8729], ["O", "2a", 0.067, 0.8708, 0.343], ["O", "2a", 0.166, 0.0088, 0.7329], ["O", "2a", 0.1856, 0.1815, 0.9531], ["O", "2a", 0.2011, 0.6707, 0.5801], ["O", "2a", 0.2285, 0.7265, 0.9163], ["O", "2a", 0.2438, 0.3479, 0.2755], ["O", "2a", 0.4486, 0.1426, 0.5841], ["O", "2a", 0.4543, 0.9496, 0.1835], ["O", "2a", 0.4457, 0.5133, 0.1023]], "relaxed_in": "r²SCAN+rVV10", "starting_structure": "a measured one from the Crystallography Open Database"}, "values": {"band_gap_eV": 6.64, "gap_type": "indirect", "valence_top_at": "zone-boundary point k = (0.5, 0, 0)", "conduction_bottom_at": "Γ", "least_direct_gap_eV": 6.77, "least_direct_gap_at": "Γ", "band_gap_with_spin_orbit_eV": 6.64}, "ground_state": {"method": "r²SCAN+rVV10", "program": "dft", "energy_above_hull_meV_per_atom": 0, "band_gap_eV": 5.4, "magnetic_order": "none"}, "notes_on_the_results": {"notes": ["Spin–orbit coupling doesn't change the gap in r²SCAN on this structure, and so is taken not to change HSE06's.", "The remaining notes are on the crystal's structure and ground state.", "Its volume ends 6% smaller than in the measured structure from which it began. The calculation leaves out thermal and zero-point expansion."], "on_the_method": {"known_error": "In our tests on 19 crystals other than halides to which it gave over 6 eV, HSE06 missed the measured gap, mostly an edge of absorption, by 0.65 eV on average, and was usually too narrow."}}, "run_times": {"this_property": ["HSE06 single point with band energies (48 atoms, 12 k-points, bands at 6 k-points): 33 s on 16 vCPUs (AMD EPYC).", "r²SCAN single point (48 atoms, 24 k-points): 24 s on 4 vCPUs (AMD EPYC).", "r²SCAN single point (48 atoms, 96 k-points): 17 s on 16 vCPUs (AMD EPYC).", "r²SCAN single point with band energies, 2 runs (48 atoms, 24 k-points): 15 s (bands at 20 k-points) and 31 s (bands at 72 k-points) on 16 vCPUs (AMD EPYC).", "r²SCAN+SOC single point with band energies (48 atoms, 24 k-points, with a search for the band edges over many further k-points): 2.6 min on 16 vCPUs (AMD EPYC).", "Together these used 69 vCPU-minutes.", "Of these, the runs added for a study of the band edges with spin–orbit coupling (methods run: r²SCAN, r²SCAN+SOC) used 60 vCPU-minutes.", "A calculation may also rest on runs that weren't added for it."]}}